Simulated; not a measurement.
{"formula": "FeSb3(PO4)4", "space_group": "Pm", "property": "relaxed structure and formation energy", "method": {"name": "r²SCAN+U (U = 2.5 eV on Fe)", "program": "dft", "known_error": "On oxides and halides with a U in our tests, it missed measured formation enthalpies by 0.03 eV per atom and volumes by 1% on average. Its competing phases and elements may have used one too. Put on one zero, their energies agreed within 0.13 meV per atom in nine of ten, but about one magnetic run in fifty ended in another state."}, "notes": ["A learned potential took the relaxation's first steps, and DFT finished it. No distortion of lower symmetry was looked for, except any that an order of spins or orbitals brings, so the crystal may be unstable against one.", "The values with spin–orbit coupling rest on a further run, with no atom moved and the spins started along c. All the others leave it out.", "The hull is built from a list of measured and predicted phases of these elements, in the same method. Most of those were relaxed by a learned potential and then loosely by DFT, which in a few left the potential's cell as it was.", "The energies of the metals with a U, and of O₂, F₂ and Cl₂, each have a shift that is fitted to measured formation enthalpies.", "A label such as Sb1 counts that element's sites, in the structure's order.", "The formation energy is relative to Fe's fitted energy, rhombohedral Sb, black P (measured enthalpies usually start from red P or else from white P, which lies higher) and O₂'s fitted energy.", "Its gap is called direct or indirect in the zone of the magnetic cell, which is twice as large as the crystal's primitive cell and folds its bands.", "In our tests on oxides, the gap in r²SCAN with a U missed measured ones by 0.5 eV on average, and was about as often too wide as too narrow.", "r²SCAN+U can choose the wrong magnetic order, or give one to a crystal that really has none."], "structure": {"cell": {"a": 4.979, "b": 6.547, "c": 9.931, "beta": 96.97}, "sites": [["Fe", "1a", 0.0132, 0, -0.0032], ["Sb", "1a", 0.0824, 0, 0.4424], ["Sb", "1b", 0.5879, 0.5, 0.1082], ["Sb", "1b", 0.6787, 0.5, 0.5931], ["P", "1a", 0.6054, 0, 0.1762], ["P", "1a", 0.6871, 0, 0.6853], ["P", "1b", 0.0245, 0.5, 0.8977], ["P", "1b", 0.0808, 0.5, 0.3726], ["O", "1a", 0.2979, 0, 0.1532], ["O", "1a", 0.6961, 0, 0.3295], ["O", "1a", 0.7706, 0, 0.8386], ["O", "1a", 0.9589, 0, 0.6219], ["O", "1b", 0.0159, 0.5, 0.742], ["O", "1b", 0.3848, 0.5, 0.3816], ["O", "1b", 0.7226, 0.5, 0.9277], ["O", "1b", 0.9664, 0.5, 0.2231], ["O", "2c", 0.163, 0.3041, 0.9584], ["O", "2c", 0.5227, 0.1895, 0.6388], ["O", "2c", 0.7339, 0.1785, 0.1039], ["O", "2c", 0.9657, 0.3198, 0.452]], "relaxed_in": "r²SCAN+U (U = 2.5 eV on Fe)", "before_relaxation": {"source": "a calculated one from the Alexandria database", "space_group": "Pm", "cell": {"a": 5.062, "b": 6.623, "c": 10.081, "beta": 98.39}, "sites": [["Fe", "1a", 0, 0, 0], ["Sb", "1a", 0.088, 0, 0.4451], ["Sb", "1b", 0.5772, 0.5, 0.1061], ["Sb", "1b", 0.6891, 0.5, 0.5873], ["P", "1a", 0.5999, 0, 0.1762], ["P", "1a", 0.6935, 0, 0.6811], ["P", "1b", 0.0125, 0.5, 0.9024], ["P", "1b", 0.0824, 0.5, 0.3727], ["O", "1a", 0.2936, 0, 0.1547], ["O", "1a", 0.697, 0, 0.3289], ["O", "1a", 0.7724, 0, 0.8345], ["O", "1a", 0.9666, 0, 0.6236], ["O", "1b", 0.0086, 0.5, 0.7483], ["O", "1b", 0.3848, 0.5, 0.3812], ["O", "1b", 0.7117, 0.5, 0.9274], ["O", "1b", 0.9606, 0.5, 0.2244], ["O", "2c", 0.1524, 0.3057, 0.9652], ["O", "2c", 0.5297, 0.189, 0.6312], ["O", "2c", 0.7236, 0.1775, 0.1031], ["O", "2c", 0.9733, 0.3206, 0.4529]]}}, "values": {"formation_energy_eV_per_atom": -2.069, "energy_above_hull_meV_per_atom": 73, "band_gap_eV": 1.05, "gap_is_direct": true, "least_direct_gap_eV": 1.05, "density_g_per_cm3": 4.14, "volume_Å3_per_atom": 13.39, "magnetic_order": "antiferromagnetic", "kind_of_order_is_decided_in_this_method": true, "net_moment_μB_per_formula_unit": 0.0, "formation_energy_with_spin_orbit_eV_per_atom": -2.063, "band_gap_with_spin_orbit_eV": 1.04, "dimensions_of_bonding": 3, "is_polar": true, "nearest_neighbours_Å": {"P–O": 1.51, "Fe–O": 1.86, "Sb–O": 1.95}, "neighbours": {"Fe": "6 O at 1.86 to 2.19 Å", "Sb1": "4 O (1 at 1.95, 1 at 2.11 and 2 at 2.18 Å) [SbO₄, all to one side, with angles of 78, 81, 97 and 148°]", "Sb2": "6 O (4 at 1.99 to 2.23 and 2 at 2.75 Å) [1 more O at 3.01 Å]", "Sb3": "6 O at 2.10 to 2.43 Å", "P1, P2, P3 and P4": "4 O at 1.51 to 1.57 Å", "O1 and O3": "1 P at 1.52 to 1.53 Å and 1 Fe at 1.86 to 1.97 Å (P–O–Fe 137 to 156°)", "O2, O4, O5, O7 and O8": "1 P at 1.52 to 1.57 Å and 1 Sb at 1.95 to 2.11 Å (P–O–Sb 127 to 139°)", "O6 and O10": "1 P at 1.51 to 1.53 Å and 1 Sb at 2.24 to 2.41 Å (P–O–Sb 123 to 128°)", "O9": "1 P at 1.54 Å, 1 Fe at 2.18 Å (P–O–Fe 133°) and 1 Sb at 2.75 Å", "O11": "1 P at 1.55 Å, 1 Fe at 2.19 Å and 1 Sb at 2.23 Å", "O12": "1 P at 1.57 Å and 2 Sb at 2.18 and 2.43 Å"}, "lowest_mixture_of_other_formulas": [{"formula": "SbPO4", "space_group": "P2_1/m", "share_of_atoms": 0.7, "formation_energy_eV_per_atom": -2.124, "structure_is_from": "the Materials Project"}, {"formula": "Fe7(PO4)6", "space_group": "P-1", "share_of_atoms": 0.206, "formation_energy_eV_per_atom": -2.199, "structure_is_from": "the Materials Project"}, {"formula": "FeSb3(PO4)6", "space_group": "R3", "share_of_atoms": 0.094, "formation_energy_eV_per_atom": -2.158, "structure_is_from": "Alexandria"}], "energy_above_that_mixture_meV_per_atom": 73}, "notes_on_the_results": {"notes": ["Through its 6 O, Fe shares an edge with 1 P, and corners with 4 Sb and 4 P. Through its 4 O, Sb1 shares corners with 2 Sb (Sb–O–Sb 132°) and 4 P. Through its 6 O, Sb2 shares an edge with 1 P, and corners with 4 Fe and 4 P. Through its 6 O, Sb3 shares an edge with 1 P, and corners with 2 Sb (Sb–O–Sb 132°) and 4 P. Through its 4 O, each P shares edges with 0 to 1 Fe and 0 to 1 Sb, and corners with 0 to 2 Fe and 2 to 4 Sb.", "No other structure of this formula was found to lie lower.", "Occupations of the d shells' natural orbitals, out of 1 for each spin, with U = 2.5 eV on Fe: Fe, majority 1.00 × 2, 0.99 × 3 and minority 0.22, 0.17, 0.12 × 2, 0.11."]}, "run_times": {"relaxation_and_ground_state": ["The learned potential PET-OMat, first guess at the structure, which DFT may not use (24 atoms): 13 s on 4 vCPUs (AMD EPYC).", "r²SCAN+U single point, 4 runs (24 atoms, 30 k-points): from 20 s (light settings) to 35 s (spin-polarised) on 4 vCPUs (AMD EPYC), summing to 2.0 min.", "r²SCAN+U single point, 15 runs (spin-polarised): from 11 s (24 atoms, 36 k-points, light settings) to 65 s (48 atoms, 60 k-points) on 16 vCPUs (AMD EPYC), summing to 5.3 min.", "r²SCAN+U relaxation (24 atoms, 30 k-points, spin-polarised, 9 steps): 31 s on 16 vCPUs (AMD EPYC).", "r²SCAN+U single point with band energies, 3 runs (48 atoms, spin-polarised): from 29 s (12 k-points, bands at 12 k-points) to 2.5 min (60 k-points, bands at 53 k-points) on 16 vCPUs (AMD EPYC), summing to 4.6 min.", "r²SCAN+U+SOC single point with band energies (48 atoms, 12 k-points, bands at 12 k-points): 7.6 min on 16 vCPUs (AMD EPYC).", "Together these used 5.0 vCPU-hours."]}}